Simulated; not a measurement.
{"formula": "RbCeCuSe3", "space_group": "Cmcm", "property": "effective masses", "method": {"name": "r²SCAN+rVV10 without spin–orbit coupling or phonons, as the bare bands' conductivity masses, averaged over each edge's carriers at 300 K", "program": "The DFT code and BoltzTraP2 26.3.1"}, "notes": ["A carrier's mass is the harmonic mean over directions.", "The distance to the next band is the least at one k-point, among the states within 0.1 eV of the edge.", "A density-of-states mass gives the effective density of states at 300 K, and can lie under the conductivity mass where a band isn't parabolic.", "Values are capped at 50 mₑ. A heavier mass is only rough, and the interpolation's noise can make it far too light.", "Coordinates of k are in the reciprocal axes of the conventional cell.", "The remaining notes are on the crystal's structure and ground state.", "r²SCAN leaves the 4f electron of trivalent Ce at the Fermi level, which can make an insulator a metal. A partly filled 4f shell has several states in r²SCAN, and a calculation can end in one that is up to 0.1 eV per atom above the lowest.", "r²SCAN+rVV10 puts Cu's and Ag's filled d levels too high, so such a compound's gap is typically 0.6 to 1.1 eV too narrow, and can close."], "caution": "Some of these results are doubtful; see the notes after them.", "structure": {"cell": {"a": 4.15, "b": 14.789, "c": 10.767}, "sites": [["Rb", "4c", 0, 0.2571, 0.25], ["Ce", "4a", 0, 0, 0], ["Cu", "4c", 0, 0.5346, 0.25], ["Se", "4c", 0, 0.9398, 0.25], ["Se", "8f", 0, 0.3752, 0.5626]], "relaxed_in": "r²SCAN+rVV10", "starting_structure": "a calculated one from the Alexandria database"}, "values": {"electron_mass_mₑ": 40, "electron_masses_by_direction_mₑ": {"along a": 17, "along c": "over 50", "along b": "over 50"}, "electron_density_of_states_mass_mₑ": 22, "effective_density_of_conduction_states_at_300_K_per_cm3": 2.5e+21, "conduction_bottom_at": "zone-boundary point k = (0, 1, 0)", "distance_to_the_next_conduction_band_eV": 0.0, "hole_mass_mₑ": 1.8, "hole_masses_by_direction_mₑ": {"along a": 0.85, "along c": 3.3, "along b": 6.8}, "hole_density_of_states_mass_mₑ": 4.2, "effective_density_of_valence_states_at_300_K_per_cm3": 2.2e+20, "valence_top_at": "Γ", "distance_to_the_next_valence_band_eV": 0.0}, "ground_state": {"method": "r²SCAN+rVV10", "program": "dft", "energy_above_hull_meV_per_atom": 0, "magnetic_order": "none"}, "notes_on_the_results": {"notes": ["Electrons, whose edge lies at the zone-boundary point k = (0, 1, 0): 16.9 mₑ along a, 71 along c and 970 along b, with a harmonic mean of 40.4. Their density-of-states mass, with all bands and valleys, is 21.8 mₑ. At the edge's own wavevector, the next band lies 0.02 eV higher. Among the states within 0.1 eV of the edge, that vertical distance falls to zero.", "The valence band comes within 0.02 eV of its top at the zone-boundary point k = (0, 1, 0) too.", "HSE06 puts the conduction bottom near k = (0.44, 0, 0), so the electrons' masses may differ from these.", "The gap of these bands, 0.80 eV, is well under HSE06's with spin–orbit coupling, 1.56, so their edges may be other states than the real ones, or have other shapes.", "The conduction band may be cerium's 4f, which r²SCAN misplaces.", "The remaining notes are on the crystal's structure and ground state.", "Its Ce comes out tetravalent, with no moment, which is doubtful in a compound without N, O, F or Cl: in our tests Ce was trivalent in all 30 such compounds that had a gap and a measured structure, though most of their formulas ask for that. So the real crystal, if it exists, may have moments on Ce, and then a narrower gap or none, whatever the method's usual error."], "on_the_method": {"known_error": "We have no test on bands as narrow as its electrons', whose masses depend strongly on the functional, and whose real carriers often hop as small polarons."}}, "run_times": {"this_property": ["r²SCAN+rVV10 single point with band energies, 6 runs (12 atoms, 96 k-points): from 9 s (bands at 42 k-points) to 38 s (bands at 320 k-points) on 16 vCPUs (Intel Xeon), summing to 1.9 min.", "BoltzTraP2, band interpolation and Boltzmann transport (12 atoms, 19 bands, 556 irreducible k-points): 12 s on 4 vCPUs (AMD EPYC).", "Together these used 31 vCPU-minutes."]}}